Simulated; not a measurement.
{"formula": "UB2C", "space_group": "Pmma", "property": "plasma frequency and Fermi velocity", "method": {"name": "r²SCAN", "program": "The DFT code and BoltzTraP2 26.3.1", "known_error": "In our tests on 28 metals, its plasma frequencies missed the measured ones by 13% in the median and were mostly too high, most of all in the magnets Fe and FeSn, at 1.7 and 2.6 times the measured."}, "notes": ["BoltzTraP2 interpolated the bands from 378 irreducible k-points. The sums over the Fermi surface are at 300 K, without spin–orbit coupling. The plasma frequency is Drude's, unscreened. All electrons are taken to have one mean free path λ, which isn't calculated. Correlations that make electrons heavier are left out.", "In reality an actinide's 5f bands are much changed by spin–orbit coupling and by correlation, which are left out, so these figures are only a rough guide wherever those bands reach the Fermi level.", "These are the figures of the magnetic order that is given, and can change much with that order.", "The remaining notes are on the crystal's structure and ground state.", "A partly filled 5f shell has several states in r²SCAN, and a calculation can end in one that is up to 0.1 eV per atom above the lowest, with another gap and another ranking of the magnetic orders. In our tests, r²SCAN's volumes for metals with moments on uranium ran from 4% too small to 7% too large. In our tests against measurement, r²SCAN bound uranium's carbides too weakly, by 0.05 to 0.3 eV per atom, and most where they have least carbon.", "DFT can miss strong correlation in the 5f bands of uranium, so the real states at the Fermi level may be quite different.", "r²SCAN can give a metal moments that are too large, or that the real one lacks, and can choose the wrong order."], "caution": "The crystal's structure or ground state is in some doubt; see the notes after the results.", "structure": {"cell": {"a": 6.069, "b": 3.527, "c": 4.13}, "sites": [["U", "2e", 0.25, 0, 0.2076], ["B", "4j", 0.0968, 0.5, 0.663], ["C", "2b", 0, 0.5, 0]], "relaxed_in": "r²SCAN", "starting_structure": "a calculated one from the Materials Project"}, "values": {"plasma_frequency_eV": 2.72, "rms_fermi_velocity_1e5_m_per_s": 2.73, "resistivity_times_mean_free_path_1e-16_ohm_m2": 19.5, "lowest_plasma_frequency_eV": 1.7, "highest_plasma_frequency_eV": 3.62, "resistivity_times_mean_free_path_along_best_axis_1e-16_ohm_m2": 12.3, "resistivity_times_mean_free_path_along_worst_axis_1e-16_ohm_m2": 41.4}, "ground_state": {"method": "r²SCAN", "program": "dft", "energy_above_hull_meV_per_atom": 1, "magnetic_order": "antiferromagnetic"}, "notes_on_the_results": {"notes": ["The plasma frequency is 3.62 eV along c, 2.50 along a and 1.70 along b, with a root mean square of 2.72. On their own k-mesh, these sums have 0.42 states per eV and atom at the Fermi level.", "The resistivity times λ is 12.3 × 10⁻¹⁶ Ω m² along c, 20.8 along a and 41.4 along b, with a harmonic mean of 19.5.", "The remaining notes are on the crystal's structure and ground state.", "The ground state's moments on uranium are the spins alone, without the orbital moments that spin–orbit coupling brings. The real moments on uranium, and their order, may be quite different, and in many such metals they vanish.", "Spin–orbit coupling takes the ground state's density of states at the Fermi level from 0.43 to 0.53 per eV per atom."]}, "run_times": {"this_property": ["r²SCAN single point with band energies, 3 runs (8 atoms, 972 k-points, spin-polarised): from 47 s (bands at 156 k-points) to 51 s (bands at 320 k-points) on 16 vCPUs (AMD EPYC), summing to 2.4 min.", "BoltzTraP2, band interpolation and Boltzmann transport, 2 runs (8 atoms, 10 bands): 4 s (156 irreducible k-points) and 5 s (378 irreducible k-points) on 4 vCPUs (AMD EPYC).", "Together these used 39 vCPU-minutes."]}}